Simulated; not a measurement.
{"formula": "BaNb2O3(AsO4)2", "space_group": "R-3m", "property": "effective masses", "method": {"name": "r²SCAN without spin–orbit coupling or phonons, as the bare bands' conductivity masses, averaged over each edge's carriers at 300 K", "program": "The DFT code and BoltzTraP2 26.3.1", "known_error": "We have no test on bands as narrow as its holes', whose masses depend strongly on the functional, and whose real carriers often hop as small polarons, while in our tests the electrons' masses of 12 semiconductors were 8% off HSE06's."}, "notes": ["A carrier's mass is the harmonic mean over directions.", "The distance to the next band is the least at one k-point, among the states within 0.1 eV of the edge.", "Values are capped at 50 mₑ. A heavier mass is only rough, and the interpolation's noise can make it far too light.", "The remaining notes are on the crystal's structure and ground state.", "The gap in r²SCAN is typically 20 to 30% too narrow, by our tests."], "values": {"electron_mass_mₑ": 0.89, "electron_masses_by_direction_mₑ": {"in the ab plane": 0.59, "along c": "over 50"}, "electron_density_of_states_mass_mₑ": 1.7, "effective_density_of_conduction_states_at_300_K_per_cm3": 5.5e+19, "conduction_bottom_at": "Γ", "distance_to_the_next_conduction_band_eV": 0.24, "hole_mass_mₑ": 4.5, "hole_masses_by_direction_mₑ": {"in the ab plane": 4.9, "along c": 3.9}, "hole_density_of_states_mass_mₑ": 11, "effective_density_of_valence_states_at_300_K_per_cm3": 9.7e+20, "valence_top_at": "Γ", "distance_to_the_next_valence_band_eV": 0.0}, "structure": {"cell": {"a": 5.463, "c": 28.889}, "sites": [["Ba", "3a", 0, 0, 0], ["Nb", "6c", 0, 0, 0.1304], ["As", "6c", 0, 0, 0.3977], ["O", "6c", 0, 0, 0.3406], ["O", "9d", 0.5, 0, 0.5], ["O", "18h", 0.1652, 0.8348, 0.0844]], "relaxed_in": "r²SCAN", "starting_structure": "a calculated one, made by putting other elements into a structure from the Materials Project or the Crystallography Open Database and relaxing it with the learned potential PET-OMat"}, "ground_state": {"method": "r²SCAN", "program": "dft", "energy_above_hull_meV_per_atom": 9, "magnetic_order": "none"}, "notes_on_the_results": {"notes": ["Electrons, whose edge lies at Γ: 0.59 mₑ in the ab plane and 550 along c, with a harmonic mean of 0.89. Their density-of-states mass, with all bands and valleys, is 1.69 mₑ. At the edge's own wavevector, the next band lies 0.29 eV higher. Among the states within 0.1 eV of the edge, that vertical distance falls to about 0.24 eV.", "Two bands meet at the valence top."]}, "run_times": {"this_property": ["r²SCAN single point with band energies (16 atoms, 49 k-points, bands at 35 k-points): 15 s on 4 vCPUs (AMD EPYC).", "r²SCAN single point with band energies, 4 runs (16 atoms, 49 k-points): from 12 s to 22 s (both of those: bands at 320 k-points) on 16 vCPUs (AMD EPYC), summing to 65 s.", "BoltzTraP2, band interpolation and Boltzmann transport (16 atoms, 9 bands, 453 irreducible k-points): 8 s on 4 vCPUs (AMD EPYC).", "Together these used 19 vCPU-minutes."]}}